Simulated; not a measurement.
{"step": "cyclo[CH2CH2CH2CHCH]* → cyclo[CH2CH2CHCHCH]* + H*", "face": "Ni₂Al₃(10-11)", "about": "Part of a network of reactions for the thermal atomic layer deposition of Ni2Al3 on itself. The slab was cut from the crystal at rev-vdW-DF2's lattice (a = 4.023, c = 4.895 Å), and is 8.5 Å thick, with its lowest 56% of atoms held and Al outermost. In rev-vdW-DF2 it had the lowest surface energy of 27 endings of 9 low-index faces that aren't polar, each in its smallest cell, at chemical potentials midway between those of the film's equilibria with its two neighbouring solids. In rev-vdW-DF2's tests of this slab with Cl, CO and an adatom, a finer k-mesh than the energies' moved an energy of adsorption by up to 0.01 eV (0.9%), a wider cell (where the site was the same) by 0.01 eV (0.9%), and more held layers by 0.04 eV (2.9%), where the percentages are of those energies' mean size.", "method": "Plane-wave PAW DFT in our DFT code. rev-vdW-DF2 made the structures and vibrations, from starts that learned potentials proposed, and r²SCAN+rVV10, optB88-vdW and RPBE are single points on those structures. optB88-vdW is close kin to rev-vdW-DF2, so their agreement shows little, and RPBE has no dispersion, so it binds large fragments too weakly. A star marks what is adsorbed. Each fragment is alone in its cell on a clean face, where a film that grows is crowded and rough. Energies are electronic, with no zero-point energy unless they say so. The slab is Al60Ni30, with its lowest 50 atoms held, in a cell of 1.21 nm² by 27.5 Å, with a dipole correction. Its k-mesh is 2×2 shifted for structures and 3×3 for energies, which are extrapolated from a Gaussian smearing of 0.2 eV. Each energy had a search for lower electronic states. rev-vdW-DF2's also tested for a magnet, and the other methods have spin only where it found one. Wavenumbers are with the slab held still, so by the reduced mass the stretch of a bond to one of its atoms is too low, by up to about half where that atom is much the lighter. Reactants and products are each at their lowest found, and apart, from runs that aren't among those timed here. Free molecules and solids were relaxed in rev-vdW-DF2 too, in cells and meshes of their own, and each method has one cutoff for them and the slab. Atoms count as bonded within 1.22 times the sum of their covalent radii plus 0.1 Å, and hollows of different stacking aren't told apart.", "search": "The learned potential PET-MAD began 18 scans and 40 guesses with the bonds half made, and refined the lowest, which it also tried at 24 other places. Another learned potential climbed from 32 copies of the lowest tops. DFT tried 3 of the lowest paths, and a lower one may exist. Moves between sites and conformers are taken to be faster than the step. One calculator jumped between all these structures, which is the likely cause of any warning on its trajectory's energy.", "known_errors": ["Against 15 barriers of small molecules on Ru, Rh, Ir and NiAl, derived from measurements (three are those of functionals that match molecular beams, one of them RPBE), the mean absolute error was 0.41 eV (46% of the mean size) in rev-vdW-DF2, 0.50 (55%) in r²SCAN+rVV10, 0.35 (39%) in optB88-vdW and 0.16 (18%) in RPBE. On average rev-vdW-DF2 put the 7 from the gas 0.56 eV (77%) too low, the 5 splittings on the surface 0.29 eV (31%) too low and the 3 recombinations 0.28 eV (22%) too high. In rev-vdW-DF2, 29 differences between them of over 0.2 eV (0.87 on average) were 58% off, and 86% had the right sign. So rev-vdW-DF2 missed our pass mark (0.2 eV and 25%, with differences under 50% off and 85% right in sign). RPBE met it. Trends between faces are barely tested. No measured case had a halogen, a precursor or a large ligand, or was on Mo or a silicide.", "A random 162 steps were searched again on PET-MAD alone, about three times as hard and from another seed. In rev-vdW-DF2 its top was over 0.1 eV lower (about 14% of a typical barrier) in 24, and that much higher in 11. Only 10 of the lower ones were converged saddles that lead to the products, and those were at most 0.5 eV lower.", "As a test of the program alone, VASP made r²SCAN+rVV10 single points on the same structures for 1099 steps of smaller fragments without spin. Its barriers differed from our DFT code's by a mean 0.004 eV (0.6% of their mean size), and by at most 0.03."], "outcome": "The top is a saddle that was converged on DFT's forces, with a negative curvature along its mode. DFT relaxations from its two sides gave the structures before and after it. Those could stop at 0.05 eV/Å, so either may be a shelf and no true minimum.", "top_above_the_reactants_eV": {"rev-vdW-DF2": 0.98, "r²SCAN+rVV10": 1.02, "optB88-vdW": 0.98, "RPBE": 1.08, "range": "0.10 eV, 10% of their mean size (0.04 eV without RPBE)"}, "top_above_the_free_molecule_eV": {"rev-vdW-DF2": -0.66, "r²SCAN+rVV10": -0.69, "optB88-vdW": -0.74, "RPBE": 0.3, "range": "1.04 eV, 174% of their mean size (0.08 eV without RPBE)", "signs": "differ, but only by RPBE's"}, "reaction_energy_eV": {"rev-vdW-DF2": -0.03, "r²SCAN+rVV10": -0.01, "optB88-vdW": -0.07, "RPBE": 0.11, "range": "0.18 eV, of values near zero (0.06 eV without RPBE)", "signs": "differ, but only by RPBE's"}, "rates": {"about": "By transition-state theory, at kT/h over the highest in free energy of the top and the two sides, with no tunnelling, diffusion or count of equivalent paths. Where two fragments meet, a constant is per site, and is to be multiplied by both coverages. The adsorbate's atoms vibrate harmonically on a rigid slab, with imaginary modes and those under 50 cm⁻¹ raised to that, which understates the entropy of what is loosely bound.", "°C": [200, 300, 400], "forward": {"rev-vdW-DF2_zero_point_change_to_the_top_eV": -0.16, "rev-vdW-DF2_prefactor_over_the_top_at_300_°C_per_s": "5.5e+12", "log10_rate_constant_per_s": {"rev-vdW-DF2": [4.0, 5.6, 6.7], "r²SCAN+rVV10": [3.5, 5.2, 6.4], "optB88-vdW": [3.9, 5.5, 6.7], "RPBE": [2.8, 4.6, 5.9], "range": [1.2, 1.0, 0.8], "range_without_RPBE": [0.5, 0.4, 0.3]}}, "backward": {"rev-vdW-DF2_zero_point_change_to_the_top_eV": 0.0, "rev-vdW-DF2_prefactor_over_the_top_at_300_°C_per_s": "2.0e+13", "log10_rate_constant_per_s": {"rev-vdW-DF2": [2.5, 4.4, 5.7], "r²SCAN+rVV10": [2.2, 4.2, 5.6], "optB88-vdW": [2.0, 4.0, 5.4], "RPBE": [2.9, 4.7, 6.0], "range": [0.9, 0.7, 0.6], "range_without_RPBE": [0.5, 0.4, 0.3]}}, "from_the_gas": {"about": "Of an ideal gas that is trapped at every collision, and then either leaves or takes this step, on 15 sites a nm².", "collisions_per_site_and_s_at_10_Pa": [9800.0, 8900.0, 8200.0], "log10_chance_per_collision": {"rev-vdW-DF2": [0.0, 0.0, 0.0], "r²SCAN+rVV10": [0.0, 0.0, 0.0], "optB88-vdW": [0.0, 0.0, 0.0], "RPBE": [-6.9, -6.5, -6.2], "range": [6.9, 6.5, 6.2], "range_without_RPBE": [0.0, 0.0, 0.0]}}}, "in_rev-vdW-DF2": {"apart": {"cyclo[CH2CH2CH2CHCH]*": "C to 1 Al (×2)", "cyclo[CH2CH2CHCHCH]*": "C to 1 Al (×3)", "H*": "H to 1 Al"}, "along_the_path": {"before": {"eV_against_the_top_on_the_structures_mesh": -0.93, "parting_C5–H6_Å": 1.12, "bonded": "C to 1 Al (×2)"}, "top": {"eV_against_the_top_on_the_structures_mesh": 0.0, "parting_C5–H6_Å": 1.84, "bonded": "C to 1 Al (×2); H to 1 Al"}, "after": {"eV_against_the_top_on_the_structures_mesh": -0.3, "parting_C5–H6_Å": 2.8, "bonded": "C to 1 Al; H to 1 Al"}}, "at_the_top": {"bonds_to_the_slab_Å": {"C1–Al(s)": [2.05], "C3–Al(s)": [2.27], "H6–Al(s)": [1.65]}, "own_bonds_Å": {"C1–C3": 1.53, "C3–C5": 1.4, "C5–C8": 1.51, "C1–C11": 1.55, "C8–C11": 1.54}, "bader_charge_e": -1.49, "bader_charges_e": {"C1": -0.57, "C3": -0.39, "C5": -0.02, "C8": 0.03, "C11": 0.04}, "work_function_eV": {"clean": 3.87, "with_it": 3.62}, "largest_move_of_a_slab_atom_Å": 0.3, "wavenumbers_cm-1": "532i 82 92 155 161 222 306 397 508 609 653 673 760 806 853 888 898 920 955 999 1019 1065 1132 1152 1206 1240 1252 1298 1368 1400 1437 1585 2814 2901 2915 2957 2977 2978 3105", "structure_Å": "C1 0.00 0.00 2.19; H2 0.50 -0.95 2.45; C3 -1.52 -0.15 2.28; H4 -1.99 -1.12 2.48; C5 -2.07 1.00 2.87; H6 -2.94 2.14 1.74; H7 -3.05 1.00 3.34; C8 -0.97 1.96 3.26; H9 -1.17 2.45 4.22; H10 -0.90 2.78 2.51; C11 0.30 1.10 3.23; H12 1.20 1.69 3.01; H13 0.45 0.64 4.23; Al(s) 0.50 0.37 0.24; Al(s) -2.30 -0.41 0.16; Al(s) -2.91 2.51 0.12"}}, "notes": ["No barrier was sought between the gas and its adsorbed state."], "run_times": ["a search for a fragment's poses with the learned potential PET-MAD (103 atoms): 683 s on 16 vCPUs (AMD EPYC).", "a search for a step's saddles with the learned potential PET-MAD (103 atoms): 1,231 s on 16 vCPUs (AMD EPYC).", "rev-vdW-DF2 search for a saddle and its ends in our DFT code, with the learned potential PET-MAD choosing the steps (103 atoms): 733 s on 16 vCPUs (AMD EPYC).", "rev-vdW-DF2 relaxation of a slab in our DFT code (90 atoms): 31 s on 16 vCPUs (AMD EPYC).", "rev-vdW-DF2 single point on a slab in our DFT code, with a search for lower electronic states, 3 runs (90 to 103 atoms): 22 to 587 s each on 16 vCPUs (AMD EPYC, Intel Xeon).", "r²SCAN+rVV10 single point on a slab in our DFT code, with a search for lower electronic states, 2 runs (90 to 103 atoms): 209 to 311 s each on 16 vCPUs (Intel Xeon).", "optB88-vdW single point on a slab in our DFT code, with a search for lower electronic states, 2 runs (90 to 103 atoms): 53 to 123 s each on 16 vCPUs (AMD EPYC, Intel Xeon).", "RPBE single point on a slab in our DFT code, with a search for lower electronic states, 2 runs (90 to 103 atoms): 53 to 205 s each on 16 vCPUs (AMD EPYC, Intel Xeon).", "searches for saddles and their ends with a learned potential, and not DFT (103 atoms): 6 s on one shared H100.", "rev-vdW-DF2 force constants of an adsorbate by finite differences in our DFT code, 3 runs (103 atoms): 626 to 860 s each on 16 vCPUs (AMD EPYC, Intel Xeon)."]}